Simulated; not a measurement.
{"formula": "YSc3S4", "space_group": "Cmmm", "property": "orbital make-up of the electronic states", "method": {"name": "r²SCAN, with Löwdin's projections of the states", "program": "our DFT code", "known_error": "In our tests on 61 crystals, our DFT code and VASP agreed within 0.05 eV on a centre and 1 point on a share nine times in ten, but another choice of orbitals often changes a share by 10 to 60% of itself, and typically moves a centre by 0.1 eV, or by 0.3 for an early metal's d and 0.7 for a metal's p."}, "notes": ["Our DFT code projects the states on free atoms' orbitals, made orthogonal by Löwdin's method, and our own script averages over energy, so counts and shares are approximate.", "A shell's centre is the mean energy of the middle 80% of its filled states, over all its element's atoms, and its marks are the means around their 10% and 90% points. Its count includes its share of the bonds, so a formally empty shell has one too.", "Energies are from the Fermi level, and states are counted down to −17 eV. A shell may have gaps between its marks, so its centre is a mean and needn't be a level. Weight in a distant band can pull a mark far out, and the centre too.", "Densities of states are of both spins, and are converged to about 5%, except beside narrow peaks and in dips. Those at the Fermi level are averaged over about 0.1 eV, so beside a steep edge they take in its tail.", "The rest of the states lies in shells that aren't named, such as most elements' outer s, or in no orbital, as between the atoms. Most metals' empty p shells aren't projected on, so their neighbours' counts and shares take in part of that weight.", "The d shells of Y and Sc are wide enough to take in part of the neighbours' states, so their weight in the filled states and at the Fermi level can be too high."], "values": {"filled_shells": {"Y 4d": {"electrons_per_atom": 2.3, "centre_eV": null, "lower_mark_eV": null, "upper_mark_eV": -0.4}, "Sc 3d": {"electrons_per_atom": 2.0, "centre_eV": -3.5, "lower_mark_eV": null, "upper_mark_eV": -0.2}, "S 3p": {"electrons_per_atom": 4.7, "centre_eV": -5.65, "lower_mark_eV": -7.0, "upper_mark_eV": -4.6}}, "states_at_the_fermi_level_per_eV_per_atom": 0.5, "mean_states_per_eV_per_atom_in_ranges_from_the_fermi_level": {"−1.5 to 0 eV": 0.3, "−0.3 to 0 eV": 0.47, "0 to 0.3 eV": 0.57, "0 to 1.5 eV": 0.92}, "shares_at_the_fermi_level_percent": {"Sc 3d": 70, "Y 4d": 15, "S 3p": 7, "the rest": 8}, "states_at_the_fermi_level_per_eV_per_atom_of_its_element": {"Y 4d": 0.59, "Sc 3d": 0.94, "S 3p": 0.069}}, "structure": {"cell": {"a": 7.486, "b": 10.59, "c": 3.746}, "sites": [["Y", "2a", 0, 0, 0], ["Sc", "2b", 0.5, 0, 0], ["Sc", "4f", 0.25, 0.25, 0.5], ["S", "4h", 0.2612, 0, 0.5], ["S", "4i", 0, 0.2556, 0]], "relaxed_in": "r²SCAN", "starting_structure": "a calculated one from the Alexandria database"}, "ground_state": {"method": "r²SCAN", "program": "our DFT code", "energy_above_hull_meV_per_atom": 28, "magnetic_order": "none"}, "notes_on_the_results": {"notes": ["Part of Y 4d lies far down, among the s bands, which pull its lower mark down to −12.8 eV, and can pull its centre too, which comes out at −4.72 eV, so neither is given as a value.", "Part of Sc 3d lies far down, among the s bands, which pull its lower mark down to −9.7 eV, so that isn't given as a value.", "Within 1.5 eV of the Fermi level the density of states, per eV and atom and averaged over about 0.1 eV, is highest (1.57) at the upper end of that range. Within 1.5 eV of the Fermi level it is lowest (0.14) at the lower end of that range."]}, "run_times": {"this_property": ["Our DFT code, r²SCAN single point with density of states (8 atoms, 360 k-points, 2,178-point k-mesh for the density of states): 16 s on 16 vCPUs (AMD EPYC)."]}}